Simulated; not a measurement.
{"formula": "CsGdCdS3", "space_group": "Cmcm", "property": "magnetic ordering temperature, exchange couplings and magnons", "method": {"name": "r²SCAN+rVV10 fit to collinear orders' energies, with a classical Monte Carlo", "program": "The DFT code and UppASD 6.0.2", "known_error": "Our tests had too few crystals with such spins to give its error."}, "notes": ["The couplings are from the energies of collinear orders, with the relaxed crystal held. 12 runs were made, in cells of up to 24 atoms. The k-meshes have 16 to 48 points.", "The Curie–Weiss temperature is much rougher than an ordering temperature, and can have the wrong sign where couplings compete.", "A coupling's neighbours are the number of such pairs that an atom of its first site has, on average.", "With the same couplings, quantum spins S would have mean-field and Curie–Weiss temperatures (S + 1)/S times as large as these classical ones.", "The model leaves out the spins' dipolar energy, which matters where they order at a few kelvin.", "The remaining notes are on the crystal's structure and ground state.", "The gap in r²SCAN+rVV10 is typically 20 to 30% too narrow, by our tests.", "r²SCAN+rVV10 can choose the wrong magnetic order, or give one to a crystal that really has none."], "caution": "Some of these results are doubtful; see the notes after them.", "structure": {"cell": {"a": 4.149, "b": 15.3, "c": 10.797}, "sites": [["Cs", "4c", 0, 0.2613, 0.25], ["Gd", "4a", 0, 0, 0], ["Cd", "4c", 0, 0.5443, 0.25], ["S", "4c", 0, 0.9452, 0.25], ["S", "8f", 0, 0.3813, 0.5461]], "relaxed_in": "r²SCAN+rVV10", "starting_structure": "a calculated one, made by putting other elements into a structure from the Materials Project or the Crystallography Open Database and relaxing it with the learned potential PET-OMat"}, "values": {"neel_temperature_K": 3.4, "mean_field_temperature_K": 8.8, "curie_weiss_temperature_K": -9.1, "model_keeps_the_order": true, "magnon_bandwidth_meV": 0.65, "fastest_magnon_speed_km_per_s": 0.33, "mean_spins_with_what_they_induce_μB": {"Gd": 7.0}, "chief_couplings": [{"pair": "Gd–Gd", "distance_Å": 4.15, "neighbours": 2, "spins": "opposed", "J_meV": -0.77}, {"pair": "Gd–Gd", "distance_Å": 5.4, "neighbours": 2, "spins": "opposed", "J_meV": -0.38}, {"pair": "Gd–Gd", "distance_Å": 6.81, "neighbours": 4, "spins": "parallel", "J_meV": -0.01}, {"pair": "Gd–Gd", "distance_Å": 7.93, "neighbours": 4, "spins": "half opposed", "J_meV": 0.0}]}, "ground_state": {"method": "r²SCAN+rVV10", "program": "dft", "energy_above_hull_meV_per_atom": 9, "magnetic_order": "antiferromagnetic"}, "notes_on_the_results": {"notes": ["They are fitted to E = −Σ J e·e over pairs of unit vectors, so a positive J favours parallel spins. There are 4 couplings, out to 7.9 Å, which take in those of longer bonds. The model lacks a coupling between spins two steps apart along a row of neighbours, at 8.3 Å, which no order in a merely doubled cell can show. The fit misses the energies by 0.00 meV per spin, where those energies span 2.3 meV per spin.", "All of one atom's couplings add up to: Gd +2.26 meV. In such a sum each counts as positive where it favours this order. In the model, parallel spins lie 2.3 meV per spin above this order, with the structure held.", "In the model this order is stable against every small turn, so no spiral, canting or other order lies lower. But the coupling that the model lacks, two steps along a row, can turn such an order into a spiral, and usually lowers the ordering temperature. So a spiral isn't ruled out for the crystal.", "In one direction its order has next to no stiffness, since its layers or chains are hardly coupled or since couplings cancel, and a lone layer or chain of such spins never quite orders. So the Monte Carlo's figure is only an estimate: the temperature at which the order spreads across the finite sample that was simulated, or across one of its layers. Whether and where the real crystal orders would depend on its anisotropy and on quantum fluctuations, which are left out.", "The magnons are from linear spin-wave theory without anisotropy. The long waves' speed in the slowest direction couldn't be settled."]}, "run_times": {"this_property": ["r²SCAN+rVV10 single point, 11 runs (spin-polarised): from 5 s (24 atoms, 16 k-points) to 27 s (24 atoms, 20 k-points) on 16 vCPUs, summing to 2.0 min.", "r²SCAN+rVV10 single point (12 atoms, 48 k-points, spin-polarised): 38 s on 4 vCPUs (Intel Xeon).", "UppASD, classical Heisenberg Monte Carlo temperature scan with the model's ground state and spin waves (4 spins and 24 couplings per cell, supercells of some thousands of spins): 31 s on 16 vCPUs (AMD EPYC).", "Together these used 44 vCPU-minutes."]}}